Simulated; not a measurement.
{"formula": "PtAu2Sn6", "space_group": "P-31m", "property": "relaxed structure and formation energy", "method": {"name": "r²SCAN", "program": "dft", "known_error": "On alloys and other crystals with few anions or none in our tests, it missed measured formation enthalpies by 0.05 eV per atom and volumes by 1.5% on average. Its competing phases and elements may have used any of our builds. Put on one zero, their energies agreed within 0.13 meV per atom in nine of ten, but about one magnetic run in fifty ended in another state."}, "notes": ["The values with spin–orbit coupling rest on a further run, with no atom moved. All the others leave it out.", "The hull is built from a list of measured and predicted phases of these elements, in the same method. Most of those were relaxed by a learned potential and then loosely by DFT, which in a few left the potential's cell as it was.", "In our tests the cohesive energies of 22 transition metals missed by 0.4 eV per atom on average, and a compound carries its elements' errors in proportion.", "The states at the Fermi level are averaged over about 0.1 eV.", "The formation energy is relative to fcc Pt, fcc Au and grey Sn.", "Our list of phases has no other structure of this formula, so none was compared.", "r²SCAN puts grey tin, the reference for Sn, about 0.1 eV per atom too far below white tin, the metal (against the real difference in Mehl et al., arXiv:2010.07168). So a metal's formation energy can be about 0.1 eV too high for each Sn atom, as our fit to measured intermetallics also finds, with a wide scatter. That changes its energy above the hull only where elemental Sn is a competing phase."], "structure": {"cell": {"a": 6.92, "c": 5.477}, "sites": [["Pt", "1a", 0, 0, 0], ["Au", "2d", "1/3", "2/3", 0.5], ["Sn", "6k", 0.3526, 0, 0.2082]], "relaxed_in": "r²SCAN", "before_relaxation": {"source": "a calculated one from the Alexandria database", "space_group": "P-31m", "cell": {"a": 7.112, "c": 5.305}, "sites": [["Pt", "1a", 0, 0, 0], ["Au", "2d", "1/3", "2/3", 0.5], ["Sn", "6k", 0.3484, 0, 0.2114]]}}, "values": {"formation_energy_eV_per_atom": -0.154, "energy_above_hull_meV_per_atom": 56, "cohesive_energy_eV_per_atom": 3.72, "band_gap_eV": 0.0, "states_at_fermi_level_per_eV_per_atom": 0.39, "unenhanced_sommerfeld_coefficient_mJ_per_K2_per_mol_of_atoms": 0.91, "density_g_per_cm3": 9.51, "volume_Å3_per_atom": 25.24, "magnetic_order": "none", "formation_energy_with_spin_orbit_eV_per_atom": -0.162, "band_gap_with_spin_orbit_eV": 0.0, "states_at_fermi_level_with_spin_orbit_per_eV_per_atom": 0.39, "dimensions_of_bonding": 3, "is_polar": false, "nearest_neighbours_Å": {"Pt–Sn": 2.69, "Au–Sn": 2.75}, "neighbours": {"Pt": "6 Sn at 2.69 Å", "Au": "6 Sn at 2.75 Å [octahedron, angles 87 to 94°]", "Sn": "1 Pt at 2.69 Å, 2 Au at 2.75 Å and 3 Sn (1 at 3.06 and 2 at 3.34 Å)"}, "shortest_distances_of_other_pairs_Å": {"Au–Au": 4.0}, "lowest_mixture_of_other_formulas": [{"formula": "Au2Sn3", "space_group": "Pnma", "share_of_atoms": 0.556, "formation_energy_eV_per_atom": -0.115, "structure_is_from": "our own calculations"}, {"formula": "PtSn2", "space_group": "Fm-3m", "share_of_atoms": 0.333, "formation_energy_eV_per_atom": -0.438, "structure_is_from": "the Materials Project"}, {"formula": "Sn", "share_of_atoms": 0.111}], "energy_above_that_mixture_meV_per_atom": 56}, "notes_on_the_results": {"notes": ["DFT reaches this structure both by itself and after a learned potential has taken the relaxation's first steps. No distortion of lower symmetry was looked for, except any that an order of spins or orbitals brings, so the crystal may be unstable against one.", "No lower state came from starting with parallel spins."]}, "run_times": {"relaxation_and_ground_state": ["The learned potential PET-MAD, first guess at the structure, which DFT may not use (9 atoms): 18 s on 4 vCPUs (AMD EPYC).", "r²SCAN single point, 6 runs (9 atoms): from 9 s (175 k-points, light settings) to 24 s (576 k-points) on 4 vCPUs (AMD EPYC), summing to 96 s.", "r²SCAN relaxation, 2 runs (9 atoms, 6 steps): 13 s (252 k-points) and 20 s (576 k-points) on 16 vCPUs (AMD EPYC).", "r²SCAN relaxation (9 atoms, 80 k-points, 5 steps): 13 s on 4 vCPUs (AMD EPYC).", "r²SCAN single point with band energies (9 atoms, 252 k-points, bands at 138 k-points): 8 s on 16 vCPUs (AMD EPYC).", "r²SCAN single point with density of states (9 atoms, 96 k-points, 768-point k-mesh for the density of states): 22 s on 4 vCPUs (AMD EPYC).", "r²SCAN+SOC single point with density of states (9 atoms, 96 k-points, 768-point k-mesh for the density of states): 29 s on 16 vCPUs (AMD EPYC).", "Together these used 29 vCPU-minutes."]}}